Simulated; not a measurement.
{"formula": "PrYb3S6", "space_group": "P2_1/m", "property": "Bader charges", "method": {"name": "r²SCAN+rVV10, with Bader's analysis of the density", "program": "our DFT code", "known_error": "In our tests on ten compounds of lanthanides with 4f in the core, our DFT code's charge on the lanthanide was 0.03 to 0.08 e higher than VASP's, and no other element's differed by more."}, "notes": ["Sites are numbered by element in the order of the structure's list, and are given only where an element's atoms differ by 0.05 e or more.", "A Bader charge is not an oxidation state: in a salt it's usually smaller, and in an alloy it also counts how the atoms share the space.", "Our own script averages the atoms' charges, and gives any maximum of the density on a bond between two like atoms of a non-metal or metalloid to those atoms.", "The values leave out spin–orbit coupling.", "The remaining notes are on the crystal's structure and ground state.", "One compound that might be among its lowest competing phases, Pr₄Yb₁₁S₂₂ (structure by analogy, space group C2/m, with 37 atoms in its primitive cell), went uncalculated, so the energy above the hull may be too low.", "Pr is calculated as trivalent, with its 4f electrons held in the core, so their moment and levels are left out. Its PAW file is pslibrary's, regenerated with an added f projector that was set by agreement with VASP.", "r²SCAN binds trivalent Yb too weakly, by about 0.6 eV for each Yb atom beyond its usual error, and divalent YbCl₂ by 0.4, in our tests against measurement. It also puts Yb's filled 4f levels too high, which narrows the gap of a compound of divalent Yb or closes it.", "r²SCAN+rVV10 can give a metal moments that are too large, or that the real one lacks, and can choose the wrong order."], "caution": "Some of these results are doubtful; see the notes after them.", "values": {"mean_charges_e": null}, "structure": {"cell": {"a": 11.224, "b": 3.963, "c": 10.846, "beta": 108.56}, "sites": [["Pr", "2e", 0.1992, 0.25, 0.0534], ["Yb", "2e", 0.0009, 0.25, 0.6845], ["Yb", "2e", 0.334, 0.25, 0.4472], ["Yb", "2e", 0.5861, 0.25, 0.1618], ["S", "2e", 0.1081, 0.25, 0.4757], ["S", "2e", 0.2528, 0.25, 0.8016], ["S", "2e", 0.5531, 0.25, 0.3922], ["S", "2e", 0.5937, 0.25, 0.9175], ["S", "2e", 0.7693, 0.25, 0.7303], ["S", "2e", 0.9612, 0.25, 0.1177]], "relaxed_in": "r²SCAN+rVV10", "starting_structure": "a calculated one from the Materials Project"}, "ground_state": {"method": "r²SCAN+rVV10", "program": "our DFT code", "energy_above_hull_meV_per_atom": 52, "magnetic_order_without_the_4f_moments_of_Pr": "antiferromagnetic"}, "notes_on_the_results": {"notes": ["A run for this analysis departs from the ground state's: a moment differs by 1.49 μB. So one of the two isn't converged, or they are in different states. For that reason its figures, which follow, don't count as the crystal's values.", "Bader charges, in e, as each element's mean: Pr +1.96, Yb +1.86 and S −1.26.", "Where an element's atoms differ, their charges by site are: S1 −1.19, S2 −1.24, S3 −1.29, S4 −1.28, S5 −1.29 and S6 −1.26.", "The atoms' regions have mean volumes, in Å³, of: Pr 19.1, Yb 14.4 and S 27.7.", "The remaining notes are on the crystal's structure and ground state.", "The crystal's relaxation moved far from the starting structure.", "With an open 4f shell on Yb, the crystal may really have a gap: in our tests r²SCAN left none in NaYbS₂, to which HSE06 gave 2.2 eV."]}, "run_times": {"this_property": ["Our DFT code, r²SCAN+rVV10 single point with Bader charges, with its SCF unconverged (40 atoms, 108 k-points, spin-polarised): 38 min on 16 vCPUs (AMD EPYC).", "Our DFT code, r²SCAN+rVV10 single point with Bader charges (40 atoms, 108 k-points, spin-polarised): 78 min on 32 vCPUs (Intel Xeon).", "Together these used 52 vCPU-hours."]}}